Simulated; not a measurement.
{"formula": "ZnSe", "space_group": "F-43m", "property": "point defect", "of": {"defect": "interstitial Zn"}, "method": {"name": "r²SCAN supercell at one k-point, searched from several starting structures in PBEsol, corrected for its size, and set against HSE06's band edges, with the energies of the states that are stable or nearly so from a larger supercell of 128 atoms", "program": "VASP 6.6.1, with our DFT code for the band edges and the permittivity, and pydefect 0.10.1 for the correction", "known_error": "This sort of defect wasn't checked systematically, but donors' levels deeper than 0.1 eV were 0.4 eV from measured ones on average, and anion vacancies' 0.6 eV; formation energies were 0.5 eV off for Schottky and Frenkel pairs, nearly all in halides, and a like calculation of neutral oxygen vacancies was 0.8 eV off; those tests had no larger supercell."}, "notes": ["Charges from +2 to 0 were calculated, in a supercell of 54 atoms whose images lie 12.0 Å apart. There, at one mean-value k-point, away from Γ, VASP relaxed nine defect structures with PBEsol, and then, with r²SCAN, the best at each charge that the defect held. A relaxation stops, often at its first step in the second functional, once it is predicted to gain under 4 meV more in the first or 8 meV in the second, and that gain is counted. One that runs out of steps may have up to 50 meV left. The size correction (after Kumagai and Oba) uses a static permittivity of 9.5.", "Each charge's spin was chosen in PBEsol, at a k-point that splits degenerate levels, so a higher one may be the true one. Only the nearest neighbours are listed, so longer bonds may be left out. HSE06 often makes so wide a gap too narrow, by a few tenths of an eV or, in the widest, by over 2 eV, so levels may lie further from one edge or both than is given, and one just inside the true gap may be missed. The edges' error also passes into the formation energies of charged states, and of those with a shallow or localised carrier.", "The remaining notes are on the crystal's structure and ground state.", "The gap in r²SCAN is typically 20 to 30% too narrow, by our tests."], "caution": "Some of these results are doubtful; see the notes after them.", "structure": {"cell": {"a": 5.666}, "sites": [["Zn", "4a", 0, 0, 0], ["Se", "4c", 0.25, 0.25, 0.25]], "relaxed_in": "r²SCAN", "starting_structure": "a measured one from the Crystallography Open Database"}, "values": {"host_band_gap_eV": 2.42, "stable_charges": [2, 0], "further_charges_may_be_stable": true, "transition_levels": [{"charges": "+2/0", "above_valence_band_eV": 1.92, "below_conduction_band_eV": 0.5}], "formation_energy_with_fermi_level_at_valence_band_top_eV": {"+2": -0.74, "+1": 1.22, "0": 3.1}, "formation_energy_with_fermi_level_in_mid_gap_eV": 1.67, "growth_for_these_energies": {"favours_the_defect": "most", "chemical_potentials_from_elements_at_0_K_eV": {"Zn": 0.0}, "in_equilibrium_with": ["elemental Zn"]}, "opposite_growth": {"chemical_potentials_from_elements_at_0_K_eV": {"Zn": -1.7}, "in_equilibrium_with": ["elemental Se"], "adds_to_formation_energy_eV": 1.7}, "capture_of_a_carrier": {"charge_before": 0, "captures": "hole", "zero_phonon_line_eV": 1.88, "relaxation_energy_eV": 0.26, "mean_phonon_energy_meV": 24, "huang_rhys_factor": 11.0, "classical_barrier_to_nonradiative_capture_eV": 2.46, "emission_peak_if_radiative_eV": 1.61, "emission_width_at_300_K_eV": 0.29}}, "ground_state": {"method": "r²SCAN", "program": "our DFT code", "energy_above_hull_meV_per_atom": 0, "magnetic_order": "none"}, "notes_on_the_results": {"notes": ["Aligned by the mean electrostatic potential, HSE06's valence-band top lies 0.33 eV below r²SCAN's, and its conduction-band bottom 0.22 eV above r²SCAN's, whose gap is 1.86 eV with the supercell's settings. Unless it is said below, a deep level stays put while those edges move, so its depth changes by that edge's shift.", "With r²SCAN, VASP also relaxed the states that are stable or nearly so in a larger supercell, of 128 atoms whose images lie 16.0 Å apart, and corrected them likewise. That changed their energies by −0.06 eV at +2, −0.01 eV at +1 and −0.04 eV at 0. The results include those changes, while the structures, the relaxation that follows a capture and any other state's energy are the first cell's. Counting from the valence-band top, the first cell alone gave (+2/0) at 1.91 eV.", "The level (+2/0) takes more than one electron at once, but there the charge +1 lies 0.04 eV higher, so near that a negative U isn't shown.", "At a charge of +2, it has 4 Se at 2.47 Å and 6 Zn at 2.94 to 3.00 Å. At a charge of 0, it has 4 Zn at 2.50 to 2.53 Å and 6 Se at 2.83 to 3.03 Å.", "At a charge of 0 the defect can capture a hole from the valence-band top, which frees 1.88 eV. The atoms then move, by 2.0 amu^½ Å in mass-weighted distance, and give 0.26 eV to phonons, so the emission peaks at 1.61 eV. Of that relaxation, 0.09 eV is the correction for the cell's size, mostly for the ions' polarisation beyond it. The motion and its forces are only those within the cell. By the forces that set off that motion, the phonons' mean energy is 24 meV, and so the Huang–Rhys factor is 11. That makes the band 0.19 eV wide at half its height in the cold, and 0.29 eV at 300 K. The two states' parabolas cross 2.5 eV up, which is the classical barrier to capture without light. Any error in HSE06's gap passes into these energies. This capture is at the level (+1/0), 1.88 eV above the valence-band top and 0.54 eV below the conduction-band bottom. That isn't among the levels above, since the state at a charge of +1 misses being stable by 0.04 eV where it comes nearest. In that state, with one unpaired electron and 43% of the atoms' spin on one Zn, it has 4 Zn at 2.58 Å and 6 Se at 2.79 to 2.95 Å. Stiff modes rule the phonons' mean energy, so the Huang–Rhys factor is a lower bound. In our tests in GaN, this method's emission peaks were 0.15 to 0.9 eV too low.", "No run was made at a negative charge, since the search stops where PBEsol shows no level of the defect's own for more electrons, so such a state isn't ruled out.", "With the Fermi level less than 0.37 eV above the valence-band top its energy is below zero, so it would form until it had pushed the Fermi level back."]}, "run_times": {"this_property": ["Our DFT code, r²SCAN single point (2 atoms, 6×6×6 k-mesh): 4 s on 4 vCPUs (Intel Xeon).", "Our DFT code, HSE06 single point (2 atoms, 6×6×6 k-mesh): 4 s on 16 vCPUs (Intel Xeon).", "Our DFT code, r²SCAN single point with band energies (2 atoms, 7×7×7 k-mesh, bands at 4 k-points): 4 s on 4 vCPUs (Intel Xeon).", "Our DFT code, r²SCAN DFPT Γ-point phonons, permittivity and Born charges with their ground state (2 atoms, 7×7×7 k-mesh, 10×10×10 k-mesh for the density and further k-points of its own for the field's response): 21 s on 4 vCPUs (Intel Xeon).", "pydefect, finite-size charge corrections, 12 runs: 2 to 4 s each on 4 vCPUs, summing to 30 s.", "Its runs, timed or not, include those on the perfect crystal, and any on an element, but not those behind its hull of competing phases."]}}